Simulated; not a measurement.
{"formula": "CaBi2B4O10", "space_group": "P-1", "property": "band gap under pressure", "method": {"name": "r²SCAN, from cells of slightly less and more volume with the shape and atoms relaxed, at 0 K", "program": "dft", "known_error": "In our tests of r²SCAN on nine mostly stiff crystals without moments, the gap's dE/d ln V was on average 1.0 eV from the measured one and its dE/dP 7 meV per GPa, though a soft crystal's error per GPa can be many times that."}, "notes": ["The slopes leave out spin–orbit coupling, which can change them.", "The remaining notes are on the crystal's structure and ground state.", "With spin–orbit coupling a gap in r²SCAN is usually too narrow, so it needn't be nearer the real one than the gap without."], "caution": "Some of these results are doubtful; see the notes after them.", "values": {"gap_slope_with_pressure_meV_per_GPa": -23.4, "gap_slope_with_log_volume_eV": 1.43, "least_direct_gap_slope_with_log_volume_eV": 0.73, "hydrostatic_bulk_modulus_GPa": 61.2}, "structure": {"cell": {"a": 6.651, "b": 6.867, "c": 9.566, "alpha": 93.68, "beta": 108.69, "gamma": 100.78}, "sites": [["Ca", "2i", 0.0331, 0.3754, 0.1727], ["Bi", "2i", 0.2613, 0.8694, 0.3286], ["Bi", "2i", 0.3059, 0.4689, 0.6002], ["B", "2i", 0.1473, 0.8826, 0.6331], ["B", "2i", 0.204, 0.1786, 0.8309], ["B", "2i", 0.3891, 0.6998, 0.0627], ["B", "2i", 0.4063, 0.2561, 0.1055], ["O", "2i", 0.0652, 0.3056, 0.7518], ["O", "2i", 0.0728, 0.6775, 0.6074], ["O", "2i", 0.1112, 0.9684, 0.7577], ["O", "2i", 0.1967, 0.6522, 0.0814], ["O", "2i", 0.2181, 0.1856, 0.989], ["O", "2i", 0.2453, 0.988, 0.5479], ["O", "2i", 0.3524, 0.6112, 0.4114], ["O", "2i", 0.3945, 0.6946, 0.918], ["O", "2i", 0.4044, 0.2911, 0.2456], ["O", "2i", 0.4214, 0.2443, 0.8199]], "relaxed_in": "r²SCAN", "starting_structure": "a guess, made by putting other elements into another crystal's structure, and relaxing or resizing it with learned potentials"}, "ground_state": {"method": "r²SCAN", "program": "dft", "energy_above_hull_meV_per_atom": 0, "band_gap_eV": 4.1, "band_gap_with_spin_orbit_eV": 3.47, "magnetic_order": "none"}, "notes_on_the_results": {"notes": ["With 2% less and more volume (steps of 0.02 in ln V), and the shape and atoms relaxed, the pressure changes by +1.31 and −1.13 GPa, which is a bulk modulus of 61.2 GPa. Each 1% of volume changes a by 0.23%, b by 0.51% and c by 0.30%, and the angles too.", "The r²SCAN gap changes by −28 meV when squeezed and by +29 meV when stretched, so dE/d ln V is 1.43 eV and dE/dP is −23.4 meV per GPa.", "The least direct gap changes by −13 meV when squeezed and by +16 meV when stretched, so its dE/d ln V is 0.73 eV and its dE/dP is −11.8 meV per GPa.", "A slope of under 1 eV in the volume is within the method's error, so even its sign is unsure.", "The remaining notes are on the crystal's structure and ground state.", "Without spin–orbit coupling, a wide gap in r²SCAN of an oxide of Bi is typically within about 10% of the measured edge of absorption."]}, "run_times": {"this_property": ["r²SCAN relaxation in a fixed cell, 11 runs (34 atoms, 120 k-points): from 62 s (5 steps) to 2.1 min (8 steps) on 16 vCPUs, summing to 16 min.", "r²SCAN single point with band energies, 3 runs (34 atoms, 24 k-points): from 21 s to 24 s (both of those: bands at 79 k-points) on 16 vCPUs (AMD EPYC), summing to 66 s.", "Together these used 4.6 vCPU-hours."]}}